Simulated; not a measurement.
{"fragment": "CH3C(CH2)OH", "formula": "C3H6O", "face": "Mo(110)", "about": "Part of a network of reactions for the thermal atomic layer deposition of Mo on itself. The slab was cut from the crystal at rev-vdW-DF2's lattice (a = 3.149 Å), and is 6.7 Å thick, with its lowest 50% of atoms held. In rev-vdW-DF2's tests of this slab with Cl, CO and an adatom, a finer k-mesh than the energies' moved an energy of adsorption by up to 0.03 eV (1.5%), a wider cell (where the site was the same) by 0.02 eV (0.8%), and more held layers by 0.02 eV (0.9%), where the percentages are of those energies' mean size. ", "method": "Plane-wave PAW DFT. rev-vdW-DF2 made the structures and vibrations, from starts that learned potentials proposed, and r²SCAN+rVV10, optB88-vdW and RPBE are single points on those structures. optB88-vdW is close kin to rev-vdW-DF2, so their agreement shows little, and RPBE has no dispersion, so it binds large fragments too weakly. A star marks what is adsorbed. Each fragment is alone in its cell on a clean face, where a film that grows is crowded and rough. Energies are electronic, with no zero-point energy unless they say so. The slab is Mo64, with its lowest 32 atoms held, in a cell of 1.12 nm² by 25 Å, with a dipole correction. Its k-mesh is 2×2 shifted for structures and 3×3 for energies, which are extrapolated from a Gaussian smearing of 0.2 eV. Each energy had a search for lower electronic states. rev-vdW-DF2's also tested for a magnet, and the other methods have spin only where it found one. Free molecules and solids were relaxed in rev-vdW-DF2 too, in cells and meshes of their own, and each method has one cutoff for them and the slab. Atoms count as bonded within 1.22 times the sum of their covalent radii plus 0.1 Å, and hollows of different stacking aren't told apart. Wavenumbers are with the slab held still, so by the reduced mass the stretch of a bond to one of its atoms is too low, by up to about half where that atom is much the lighter.", "search": "The learned potential PET-MAD relaxed 112 starts, which were made by docking it at random sites. It then tried 64 changes to the lowest. Another learned potential relaxed 144 more starts. DFT relaxed 5 of the proposed structures.", "known_errors": ["Against 9 binding energies of H, O and small molecules on Ru, Rh and Ir, derived from measurements, the mean absolute error was 0.33 eV (29% of the mean size) in rev-vdW-DF2, 0.49 (43%) in r²SCAN+rVV10, 0.33 (29%) in optB88-vdW and 0.29 (25%) in RPBE. In rev-vdW-DF2, all of them were too strong. RPBE's error is mostly that of NH₃ and two alkanes, which it binds too weakly or not at all. In rev-vdW-DF2, 7 differences between them of over 0.2 eV (0.61 on average) were 25% off, and 100% had the right sign. So rev-vdW-DF2 missed our pass mark (0.2 eV and 25%, with differences under 50% off and 85% right in sign). Trends between faces are barely tested. No measured case had a halogen, a precursor or a large ligand, or was on Mo or a compound.", "A random 75 early fragments were searched again, about three times as hard and from another seed. In rev-vdW-DF2 that found a state over 0.1 eV lower (3% of a mean formation energy) in 6 of them, by at most 0.8 eV. The larger ones among them had had about 50 to 65 starts on PET-MAD, where later ones have 112."], "adsorption_energy_eV": {"reaction": "CH3C(CH2)OH(g) → CH3C(CH2)OH*", "rev-vdW-DF2": -1.89, "r²SCAN+rVV10": -2.12, "optB88-vdW": -1.82, "RPBE": -0.69, "range": "1.43 eV, 88% of their mean size (0.30 eV without RPBE)", "signs": "agree"}, "formation_energy_eV": {"reaction": "3 CH4(g) + H2O(g) → CH3C(CH2)OH* + 4 H2(g)", "rev-vdW-DF2": 1.46, "r²SCAN+rVV10": 1.61, "optB88-vdW": 1.49, "RPBE": 3.03, "range": "1.57 eV, 83% of their mean size (0.15 eV without RPBE)", "signs": "agree"}, "desorption": {"about": "Whole, by detailed balance with an ideal gas, assuming that every collision sticks with no barrier, on 15 sites a nm². It may react sooner. The adsorbate's atoms vibrate harmonically on a rigid slab, with imaginary modes and those under 50 cm⁻¹ raised to that, which understates the entropy of what is loosely bound.", "°C": [200, 300, 400], "rev-vdW-DF2_zero_point_change_on_adsorbing_eV": -0.05, "free_energy_of_adsorption_at_10_Pa_eV": {"rev-vdW-DF2": [-0.57, -0.28, 0.0], "r²SCAN+rVV10": [-0.8, -0.51, -0.23], "optB88-vdW": [-0.5, -0.21, 0.07], "RPBE": [0.63, 0.91, 1.19]}, "log10_rate_constant_per_s": {"rev-vdW-DF2": [-2.0, 1.5, 3.9], "r²SCAN+rVV10": [-4.5, -0.5, 2.2], "optB88-vdW": [-1.3, 2.1, 4.5], "RPBE": [10.7, 12.0, 12.9], "range": [15.2, 12.5, 10.7], "range_without_RPBE": [3.2, 2.6, 2.3]}}, "in_rev-vdW-DF2": {"bonded": "C to 3 Mo; H to 1 Mo; C to 1 Mo; O to 1 Mo", "bonds_to_the_slab_Å": {"C1–Mo(s)": [2.38, 2.38, 2.39], "H3–Mo(s)": [2.06], "C4–Mo(s)": [2.18], "O9–Mo(s)": [2.27]}, "own_bonds_Å": {"C1–H3": 1.15, "C1–C4": 1.5, "C4–C5": 1.51, "C4–O9": 1.48}, "bader_charge_e": -0.75, "bader_charges_e": {"C1": -0.46, "C4": 0.15, "C5": 0.03, "O9": -1.06}, "work_function_eV": {"clean": 4.84, "with_it": 4.25}, "d_band_centre_of_the_bonded_atoms_when_clean_eV": -0.21, "largest_move_of_a_slab_atom_Å": 0.15, "wavenumbers_cm-1": "105 119 176 214 241 299 331 417 466 499 532 627 717 867 943 1000 1056 1076 1102 1253 1321 1349 1419 1426 2403 2803 2900 2972 3011 3521", "poses_and_their_eV_above_it_on_the_structures_mesh": [["C to 3 Mo; H to 1 Mo; C to 1 Mo; O to 1 Mo", 0.0], ["C to 2 Mo; H to 1 Mo; C to 1 Mo; O to 1 Mo", 0.22], ["C to 2 Mo; C to 1 Mo; O to 2 Mo", 0.22], ["C to 3 Mo; H to 1 Mo; C to 1 Mo", 0.55]], "structure_Å": "C1 0.00 0.00 1.74; H2 -0.71 0.62 2.33; H3 -0.28 -1.09 2.00; C4 1.43 0.23 2.13; C5 1.74 1.09 3.32; H6 1.21 2.05 3.23; H7 2.81 1.32 3.39; H8 1.41 0.59 4.26; O9 2.06 -1.10 2.28; H10 2.98 -0.96 2.58; Mo(s) -0.39 -1.59 0.00; Mo(s) -1.33 1.02 0.04; Mo(s) 1.40 0.97 0.08; Mo(s) 2.43 -1.64 0.11"}, "run_times": ["a search for a fragment's poses with the learned potential PET-MAD (74 atoms): 375 s on 16 vCPUs (AMD EPYC).", "relaxations with a learned potential, and not DFT (74 atoms): 17 s on one shared H100.", "rev-vdW-DF2 relaxation of a slab, 6 runs (64 to 74 atoms): 29 to 175 s each on 16 vCPUs (AMD EPYC).", "rev-vdW-DF2 single point on a slab, with a search for lower electronic states, 3 runs (64 to 74 atoms): 20 to 388 s each on 16 vCPUs (AMD EPYC).", "r²SCAN+rVV10 single point on a slab, with a search for lower electronic states, 2 runs (64 to 74 atoms): 166 to 223 s each on 16 vCPUs (AMD EPYC).", "optB88-vdW single point on a slab, with a search for lower electronic states, 2 runs (64 to 74 atoms): 41 to 70 s each on 16 vCPUs (AMD EPYC).", "RPBE single point on a slab, with a search for lower electronic states, 2 runs (64 to 74 atoms): 45 to 72 s each on 16 vCPUs (AMD EPYC).", "rev-vdW-DF2 force constants of an adsorbate by finite differences in the DFT code, 2 runs (74 atoms): 484 to 546 s each on 16 vCPUs (AMD EPYC)."]}